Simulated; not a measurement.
{"formula": "Li2FeO3", "space_group": "C2", "property": "orbital make-up of the electronic states", "method": {"name": "r²SCAN+U (U = 2.5 eV on Fe), with Löwdin's projections of the states", "program": "our DFT code", "known_error": "In our tests on eleven compounds of Cr to Ni, VASP's U, which acts on other orbitals than our DFT code's, gave the d states 1 to 9 points more of the valence edge, in one made the lowest empty state another band's, and moved the d states' centre up by up to 0.4 eV and the anion's p down by up to 0.6 in the five where those were compared, while another choice of orbitals often changes a share by 10 to 60% of itself."}, "notes": ["Our DFT code projects the states on free atoms' orbitals, made orthogonal by Löwdin's method, and our own script averages over energy, so counts and shares are approximate.", "A shell's centre is the mean energy of the middle 80% of its filled states, over all its element's atoms, and its marks are the means around their 10% and 90% points. Its count includes its share of the bonds, so a formally empty shell has one too.", "What a shell has below the lowest energy that is counted, as in the 2s bands of N, O and F, is left out, so its count can be short.", "Energies are from the valence-band top, and states are counted down to −12 eV. A shell may have gaps between its marks, so its centre is a mean and needn't be a level. Weight in a distant band can pull a mark far out, and the centre too.", "The U lowers the filled states of the shell that it acts on and raises the empty ones, so these figures depend on its size.", "The shares of the highest filled and the lowest empty state are means over any states that are degenerate with them. Those within 0.3 eV can differ, since a flatter band nearby can outweigh that state.", "The rest of the states lies in shells that aren't named, such as most elements' outer s, or in no orbital, as between the atoms. Most metals' empty p shells aren't projected on, so their neighbours' counts and shares take in part of that weight.", "The remaining notes are on the crystal's structure and ground state.", "In our tests on oxides, the gap in r²SCAN with a U missed measured ones by 0.5 eV on average, and was about as often too wide as too narrow.", "r²SCAN+U can choose the wrong magnetic order, or give one to a crystal that really has none."], "values": {"filled_shells": {"Fe 3d": {"electrons_per_atom": 5.6, "centre_eV": -5.7, "lower_mark_eV": -7.1, "upper_mark_eV": -2.2}, "O 2p": {"electrons_per_atom": 5.1, "centre_eV": -2.73, "lower_mark_eV": -5.4, "upper_mark_eV": -0.9}}, "shares_within_0.3_eV_of_the_valence_band_top_percent": {"O 2p": 77, "Fe 3d": 20, "the rest": 3}, "shares_within_0.3_eV_of_the_conduction_band_bottom_percent": {"O 2p": 60, "Fe 3d": 34, "the rest": 5}, "shares_of_the_highest_filled_state_percent": {"O 2p": 77, "Fe 3d": 21, "the rest": 2}, "shares_of_the_lowest_empty_state_percent": {"O 2p": 58, "Fe 3d": 35, "the rest": 7}}, "structure": {"cell": {"a": 5.009, "b": 8.672, "c": 5.01, "beta": 109.6}, "sites": [["Li", "2a", 0, 0, 0], ["Li", "2a", 0, 0.3179, 0], ["Li", "2a", 0, 0.6439, 0], ["Li", "2b", 0, 0.4848, 0.5], ["Fe", "2b", 0, 0.1524, 0.5], ["Fe", "2b", 0, 0.8191, 0.5], ["O", "4c", 0.22, 0.9945, 0.7313], ["O", "4c", 0.2322, 0.1579, 0.2771], ["O", "4c", 0.2382, 0.3011, 0.7287]], "relaxed_in": "r²SCAN+U (U = 2.5 eV on Fe)", "starting_structure": "a calculated one from the Materials Project"}, "ground_state": {"method": "r²SCAN+U", "program": "our DFT code", "energy_above_hull_meV_per_atom": 0, "magnetic_order": "antiferromagnetic"}, "run_times": {"this_property": ["Our DFT code, r²SCAN+U single point with density of states (24 atoms, 108 k-points, 1,014-point k-mesh for the density of states, spin-polarised): 3.6 min on 16 vCPUs (Intel Xeon)."]}}